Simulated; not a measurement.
{"title": "Mo dissolved in RuAl", "series": ["Guests in RuAl, on the Al site", "Guests in RuAl, on the Ru site", "Mo in intermetallic compounds, on a host atom's site"], "method": "Plane-wave PAW DFT in our DFT code, in a neutral periodic cell of the ideal crystal, of fixed size, at 0 K, with no zero-point energy or spin–orbit coupling. The learned potential PET-MAD-S 1.6 proposed starting structures, and gives none of the values. r²SCAN relaxed them with quicker settings: a 2×2×2 k-mesh, a smearing of 0.2 eV, coarser grids, larger cores for a host's late metals, and plane waves that fade out around 390 eV. r²SCAN's energies are single points at those structures, on a 5×5×5 mesh (interpolated from a coarser one) with that cutoff at 450 eV and a search for lower electronic and magnetic states, and are extrapolated from a smearing of 0.1 eV to none. PBEsol, RPBE and optB86b-vdW gave single points on the coarse mesh, with spin only where r²SCAN has moments and with those structures stretched to each one's own lattice, and take r²SCAN's correction for the mesh.", "definitions": "A solution energy is that of putting one guest atom in the crystal, and is positive where that costs energy. The guest comes from body-centred cubic Mo. A removed host atom goes to a reservoir at either of two limits. Each is where the host meets that pure element (hexagonal close-packed Ru; face-centred cubic Al) or, if that comes first, where the other element's vacancies cost nothing. Each method has its own limits, which are named as in r²SCAN. These are outer bounds, which ignore antisites, the host's other compounds and any that the guest would form. A relaxation volume is by how much the defect would swell a free crystal, from the cell's pressure. The strain energy is roughly what that swelling would take off the solution energy, and hasn't been taken off. A route's highest saddle includes the making of any vacancy, and so is its activation energy in equilibrium, along its easiest direction. Routes and sites that aren't listed aren't compared, and may be lower.", "known_errors": "These solution energies haven't been checked against measurements. In compounds, activation energies were on average 51% off the measured ones, and 9 of 10 were too high. That misses our mark for the values. In tests, a final mesh 1.6 times as dense moved 9 solution energies by 0.03 eV on average (0.9% of their size, and 0.06 eV at most). Cells of twice the size moved 15 solution energies by 0.05 eV on average (1.4% of their size, and 0.19 eV at most). VASP in our DFT code's place moved 9 solution energies by 0.01 eV on average (0.3% of their size, and 0.03 eV at most).", "doubts": ["Some of these results are doubtful; see the notes after them."], "host": {"name": "RuAl", "structure": "CsCl type", "space_group": "Pm-3m (221)", "r²SCAN lattice constants, Å": [2.983, 2.983, 2.983], "r²SCAN bulk modulus, GPa": 220, "supercell": "108 sites, at least 12.66 Å from their images", "formation energy, eV per atom": {"r²SCAN": -0.71, "PBEsol": -0.63, "RPBE": -0.63, "optB86b-vdW": -0.63}, "r²SCAN mean Bader charges, e": {"Ru": -2.12, "Al": 2.12}, "r²SCAN chemical potentials, in eV from the pure elements'": {"Ru-rich": {"Ru": 0.0, "Al": -1.42}, "Al-rich": {"Ru": -1.42, "Al": 0.0}}}, "sites": {"on the Ru site": {"solution energy, eV": {"against pure Ru": {"r²SCAN": 1.2, "PBEsol": 1.23, "RPBE": 1.15, "optB86b-vdW": 1.19}, "Ru-rich": {"r²SCAN": 1.2, "PBEsol": 1.23, "RPBE": 1.15, "optB86b-vdW": 1.19}, "Al-rich": {"r²SCAN": -0.22, "PBEsol": -0.02, "RPBE": -0.12, "optB86b-vdW": -0.07}}, "in r²SCAN": {"guest's nearest atoms' distances, Å": {"Ru": [2.62, 2.63, 2.89, 2.9, 3.08, 3.09], "Al": [2.73, 2.73, 2.73, 2.73, 2.8, 2.8]}, "guest's Bader charge, e": -0.12, "guest's Bader volume, Å³": 16.9, "guest's moment, μB": 0.0, "relaxation volume, Å³": 4.8, "those distances in the perfect crystal, Å": {"Al": [2.58, 2.58, 2.58, 2.58, 2.58, 2.58, 2.58, 2.58], "Ru": [2.98, 2.98, 2.98, 2.98, 2.98, 2.98]}, "guest's distance from the site, Å": 0.22, "largest move of a host atom, Å": 0.24, "strain energy of the fixed cell, eV": 0.01, "atoms around the guest (x y z from it, Å)": "Ru -2.61 0.14 0.00; Ru 0.14 -2.62 0.00; Al -1.46 -1.46 1.66; Al -1.45 -1.46 -1.66; Al -1.38 1.75 1.58; Al -1.38 1.75 -1.58; Al 1.75 -1.39 1.58; Al 1.75 -1.39 -1.58; Al 1.67 1.67 1.50; Al 1.67 1.67 -1.51; Ru 0.15 0.15 2.89; Ru 0.15 0.15 -2.89; Ru 0.15 3.08 0.00; Ru 3.08 0.14 0.00"}}, "on the Al site": {"solution energy, eV": {"against pure Al": {"r²SCAN": 0.57, "PBEsol": 0.64, "RPBE": 0.62, "optB86b-vdW": 0.65}, "Ru-rich": {"r²SCAN": -0.85, "PBEsol": -0.61, "RPBE": -0.65, "optB86b-vdW": -0.61}, "Al-rich": {"r²SCAN": 0.57, "PBEsol": 0.64, "RPBE": 0.62, "optB86b-vdW": 0.65}}, "agreement": "r²SCAN, PBEsol, RPBE and optB86b-vdW put its value against pure Al from 0.57 to 0.65 eV, a spread of 14% of r²SCAN's value.", "in r²SCAN": {"guest's nearest atoms' distances, Å": {"Ru": [2.59, 2.59, 2.59, 2.59, 2.59, 2.59, 2.59, 2.59], "Al": [3.0, 3.0, 3.0, 3.0, 3.01, 3.01]}, "guest's Bader charge, e": 0.9, "guest's Bader volume, Å³": 12.5, "guest's moment, μB": 0.0, "relaxation volume, Å³": 3.2, "those distances in the perfect crystal, Å": {"Ru": [2.58, 2.58, 2.58, 2.58, 2.58, 2.58, 2.58, 2.58], "Al": [2.98, 2.98, 2.98, 2.98, 2.98, 2.98]}, "guest's distance from the site, Å": 0.0, "largest move of a host atom, Å": 0.03, "strain energy of the fixed cell, eV": 0.0, "atoms around the guest (x y z from it, Å)": "Ru 1.50 -1.49 1.50; Ru -1.50 -1.49 1.50; Ru 1.50 -1.49 -1.50; Ru -1.50 -1.49 -1.50; Ru 1.49 1.50 -1.50; Ru 1.49 1.50 1.50; Ru -1.50 1.50 1.50; Ru -1.50 1.50 -1.50; Al 0.00 -3.00 0.00; Al 3.00 0.00 0.00; Al -3.00 0.00 0.00; Al 0.00 3.00 0.00; Al 0.00 0.00 3.01; Al 0.00 0.00 -3.01"}}}, "compared": {"Ru-rich": {"lowest of these sites": {"r²SCAN": "Al site", "PBEsol": "Al site", "RPBE": "Al site", "optB86b-vdW": "Al site"}, "each route's highest saddle over the guest on its lowest site, eV": {"by Ru vacancies": {"r²SCAN": 5.9, "PBEsol": 5.87, "RPBE": 5.45, "optB86b-vdW": 5.61}, "by Al vacancies": {"r²SCAN": 6.57, "PBEsol": 6.58, "RPBE": 5.97, "optB86b-vdW": 6.3}}, "lowest of these routes": {"r²SCAN": "by Ru vacancies", "PBEsol": "by Ru vacancies", "RPBE": "by Ru vacancies", "optB86b-vdW": "by Ru vacancies"}}, "Al-rich": {"lowest of these sites": {"r²SCAN": "Ru site", "PBEsol": "Ru site", "RPBE": "Ru site", "optB86b-vdW": "Ru site"}, "each route's highest saddle over the guest on its lowest site, or in a pair with a vacancy where that lies lower, eV": {"by Ru vacancies": {"PBEsol": 2.78, "RPBE": 2.41, "optB86b-vdW": 2.55}, "by Al vacancies": {"r²SCAN": 9.0, "PBEsol": 8.49, "RPBE": 8.0, "optB86b-vdW": 8.27}}, "such a pair's depth under the lowest site, with its vacancy paid for and with no clusters, eV": {"on Ru sites": {"r²SCAN": 0.22, "PBEsol": -0.1, "RPBE": 0.03, "optB86b-vdW": -0.06}}, "lowest of these routes": {"r²SCAN": "by Ru vacancies", "PBEsol": "by Ru vacancies", "RPBE": "by Ru vacancies", "optB86b-vdW": "by Ru vacancies"}}}, "notes_on_the_results": {"doubts": ["The route by Ru vacancies has doubts, which its own record lists.", "The route by Al vacancies has doubts, which its own record lists."]}, "run_times": ["r²SCAN relaxation of the perfect supercell, in our DFT code (108 atoms): 33 s on 16 vCPUs (AMD EPYC).", "r²SCAN single points at the full cutoff, on the fine mesh with a search for lower electronic states, and on the coarse mesh, in our DFT code, 3 runs (108 atoms): 963 to 1,218 s each on 16 vCPUs (AMD EPYC).", "single points in PBEsol, RPBE, optB86b-vdW, in our DFT code, 3 runs (108 atoms): 70 to 156 s each on 8 vCPUs (AMD EPYC).", "relaxations of a reference crystal or molecule in each functional, in our DFT code, 8 runs (1 to 4 atoms): 5 to 14 s each on 8 vCPUs (AMD EPYC).", "a search for single sites' forms with the learned potential PET-MAD-S 1.6, which only proposes structures, 2 runs (108 atoms): 111 to 195 s each on 4 vCPUs (AMD EPYC).", "r²SCAN relaxations of one site, in our DFT code, 2 runs (108 atoms): 118 to 205 s each on 8 vCPUs (AMD EPYC)."]}